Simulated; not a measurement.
{"formula": "MgIn2S4", "space_group": "Fd-3m", "property": "point defect", "of": {"defect": "interstitial H"}, "method": {"name": "HSE06 supercell at one k-point, with the atoms held where r²SCAN left them after a search in PBEsol, and corrected for its size", "program": "VASP 6.6.1, with our DFT code for the band gap and the permittivities, and pydefect 0.10.1 for the correction", "known_error": "Hydrogen's levels were 0.09 eV from measured ones on average in eight semiconductors."}, "notes": ["Charges from +1 to −1 were calculated, in a supercell of 56 atoms whose images lie 10.8 Å apart. There, at one mean-value k-point, away from Γ, VASP relaxed ten defect structures with PBEsol, and then, with r²SCAN, the best at each charge that the defect held. A relaxation stops, often at its first step in the second functional, once it is predicted to gain under 4 meV more in the first or 8 meV in the second, and that gain is counted. One that runs out of steps may have up to 50 meV left. The size correction (after Kumagai and Oba) uses a static permittivity of 11.4.", "Only its likeliest places were calculated, so a lower one may have been missed. Only the nearest neighbours are listed, so longer bonds may be left out.", "The remaining notes are on the crystal's structure and ground state.", "The gap in r²SCAN is typically 20 to 30% too narrow, by our tests."], "caution": "Some of these results are doubtful; see the notes after them.", "structure": {"origin_choice": 2, "cell": {"a": 10.8}, "sites": [["Mg", "8a", 0.125, 0.125, 0.125], ["In", "16d", 0.5, 0.5, 0.5], ["S", "32e", 0.257, 0.257, 0.257]], "relaxed_in": "r²SCAN", "starting_structure": "a calculated one from the Materials Project"}, "values": {"host_band_gap_eV": 2.75, "stable_charges": [1, -1], "transition_levels": [{"charges": "+1/-1", "above_valence_band_eV": 2.31, "below_conduction_band_eV": 0.44}]}, "ground_state": {"method": "r²SCAN", "program": "our DFT code", "energy_above_hull_meV_per_atom": 0, "magnetic_order": "none"}, "notes_on_the_results": {"notes": ["VASP then ran HSE06 on four of the defect's structures and on the perfect cell, with the atoms held. Those are the states that were stable in r²SCAN or might become so, and the hybrid hasn't tested any other charge. The valence-band top is the perfect cell's highest level, moved by r²SCAN's step from its k-point to the true top, and the gap of 2.7 eV is HSE06's by our DFT code.", "As the Fermi level rises through the gap, the defect's charge goes from +1 to −1. (+1/−1) lies 2.31 eV above the valence-band top and 0.44 eV below the conduction-band bottom. It takes more than one electron at once (negative U), and there the charge 0 lies 0.40 eV higher by a hydrogen-like estimate.", "Counting from the valence-band top, the study from r²SCAN's energies, in the same gap, has (+1/−1) at 2.26 eV.", "At a charge of +1, it has 1 S at 1.32 Å. At a charge of −1, it has 2 Mg at 1.89 Å.", "HSE06 often makes so wide a gap too narrow, by a few tenths of an eV or, in the widest, by over 2 eV, so levels may lie further from one edge or both than is given, and one just inside the true gap may be missed.", "The remaining notes are on the crystal's structure and ground state.", "Only estimates put some other structures of this formula higher, so one may still be lower. They rest partly on a stored DFT result in our DFT code's r²SCAN+rVV10, shifted by a fit to the scale of our DFT code's r²SCAN, and partly on a structure that a learned potential relaxed, and DFT didn't."]}, "run_times": {"this_property": ["Our DFT code, r²SCAN single point (14 atoms, 3×3×3 k-mesh): 3 s on 4 vCPUs (Intel Xeon 6975P-C).", "Our DFT code, HSE06 single point with band energies (14 atoms, 3×3×3 k-mesh, bands at 1 k-point): 76 s on 16 vCPUs (AMD EPYC).", "Our DFT code, r²SCAN single point with band energies (14 atoms, 4×4×4 k-mesh, bands at 4 k-points): 6 s on 4 vCPUs (AMD EPYC).", "Our DFT code, r²SCAN DFPT Γ-point phonons, permittivity and Born charges with their ground state (14 atoms, 4×4×4 k-mesh, further k-points of its own for the field's response): 32 s on 16 vCPUs (AMD EPYC).", "pydefect, finite-size charge corrections, 19 runs: 2 to 4 s each on 4 vCPUs, summing to 42 s.", "Its runs, timed or not, include those on the perfect crystal, and the semilocal search for the defect's structures."]}}